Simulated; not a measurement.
{"formula": "Ba3Pd3In8", "space_group": "Immm", "property": "relaxed structure and formation energy", "method": {"name": "r²SCAN", "program": "dft", "known_error": "On alloys and other crystals with few anions or none in our tests, it missed measured formation enthalpies by 0.05 eV per atom and volumes by 1.5% on average. Its competing phases and elements may have used any of our builds. Put on one zero, their energies agreed within 0.13 meV per atom in nine of ten, but about one magnetic run in fifty ended in another state."}, "notes": ["A learned potential took the relaxation's first steps, and DFT finished it. No distortion of lower symmetry was looked for, except any that an order of spins or orbitals brings, so the crystal may be unstable against one.", "The hull is built from a list of measured and predicted phases of these elements, in the same method. Most of those were relaxed by a learned potential and then loosely by DFT, which in a few left the potential's cell as it was.", "In our tests the cohesive energies of 22 transition metals missed by 0.4 eV per atom on average, and a compound carries its elements' errors in proportion.", "The states at the Fermi level are averaged over about 0.1 eV.", "A label such as Ba1 counts that element's sites, in the structure's order.", "The formation energy is relative to bcc Ba, fcc Pd (ferromagnetic in r²SCAN, unlike the real metal; the moments lower that metal by about 10 meV per Pd atom) and tetragonal In.", "Our list of phases has no other structure of this formula, so none was compared."], "values": {"formation_energy_eV_per_atom": -0.6, "energy_above_hull_meV_per_atom": 45, "cohesive_energy_eV_per_atom": 3.29, "band_gap_eV": 0.0, "states_at_fermi_level_per_eV_per_atom": 0.28, "unenhanced_sommerfeld_coefficient_mJ_per_K2_per_mol_of_atoms": 0.66, "density_g_per_cm3": 7.26, "volume_Å3_per_atom": 26.97, "magnetic_order": "none", "dimensions_of_bonding": 3, "is_polar": false, "nearest_neighbours_Å": {"Pd–In": 2.73, "Ba–Pd": 3.29, "Ba–In": 3.52}, "neighbours": {"Ba1": "12 In (4 at 3.62 and 8 at 3.79 Å), 4 Pd at 3.75 Å and 2 Ba at 4.57 Å", "Ba2": "4 Pd (2 at 3.29 and 2 at 3.65 Å), 8 In (4 at 3.52 and 4 at 3.62 Å) and 2 Ba at 4.49 and 4.57 Å [4 more In at 4.12 to 4.50 Å]", "Pd1": "4 In at 2.89 Å and 4 Ba at 3.29 Å", "Pd2": "6 In (2 at 2.73 and 4 at 2.87 Å), 4 Ba (2 at 3.65 and 2 at 3.75 Å) and 2 Pd at 3.75 Å", "In1": "3 Pd (2 at 2.87 and 1 at 2.89 Å), 4 In (1 at 3.00, 1 at 3.01 and 2 at 3.06 Å) and 3 Ba (2 at 3.52 and 1 at 3.62 Å)", "In2": "1 Pd at 2.73 Å, 4 In (1 at 3.00, 2 at 3.06 and 1 at 3.28 Å) and 4 Ba (2 at 3.62 and 2 at 3.79 Å)"}, "lowest_mixture_of_other_formulas": [{"formula": "BaPdIn2", "space_group": "Cmcm", "share_of_atoms": 0.476, "formation_energy_eV_per_atom": -0.685, "structure_is_from": "the Materials Project"}, {"formula": "BaIn2", "space_group": "Imma", "share_of_atoms": 0.286, "formation_energy_eV_per_atom": -0.655, "structure_is_from": "the Materials Project"}, {"formula": "Pd2In3", "space_group": "P-3m1", "share_of_atoms": 0.238, "formation_energy_eV_per_atom": -0.556, "structure_is_from": "the Materials Project"}], "energy_above_that_mixture_meV_per_atom": 45}, "structure": {"cell": {"a": 4.81, "b": 11.52, "c": 13.625}, "sites": [["Ba", "2a", 0, 0, 0], ["Ba", "4i", 0, 0, 0.3353], ["Pd", "2d", 0.5, 0, 0.5], ["Pd", "4h", 0, 0.2497, 0.5], ["In", "8l", 0, 0.2861, 0.1103], ["In", "8l", 0, 0.3576, 0.3219]], "relaxed_in": "r²SCAN", "before_relaxation": {"source": "a calculated one from the Alexandria database", "space_group": "Immm", "cell": {"a": 4.856, "b": 11.486, "c": 13.853}, "sites": [["Ba", "2a", 0, 0, 0], ["Ba", "4i", 0, 0, 0.3339], ["Pd", "2d", 0.5, 0, 0.5], ["Pd", "4h", 0, 0.2499, 0.5], ["In", "8l", 0, 0.2865, 0.1101], ["In", "8l", 0, 0.3576, 0.3218]]}}, "notes_on_the_results": {"notes": ["No moments survive from a start with parallel spins.", "Its electrons could fill whole bands, but these overlap the next by at least 1.10 eV."]}, "run_times": {"relaxation_and_ground_state": ["The learned potential PET-MAD, first guess at the structure, which DFT may not use (14 atoms): 13 s on 4 vCPUs (AMD EPYC).", "r²SCAN single point, 3 runs (14 atoms): from 24 s (81 k-points, light settings) to 37 s (81 k-points, spin-polarised, light settings) on 4 vCPUs (Intel Xeon), summing to 90 s.", "r²SCAN single point (14 atoms, 288 k-points): 21 s on 16 vCPUs (Intel Xeon).", "r²SCAN relaxation (14 atoms, 135 k-points, 5 steps): 16 s on 16 vCPUs (Intel Xeon).", "r²SCAN single point with band energies (14 atoms, 135 k-points, bands at 118 k-points): 28 s on 16 vCPUs (Intel Xeon).", "Together these used 24 vCPU-minutes."]}}